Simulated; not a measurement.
{"formula": "KBaEuWO6", "space_group": "F-43m", "property": "magnetic ground state among collinear orders", "method": {"name": "r²SCAN", "program": "dft", "known_error": "On compounds whose moments are Eu's in our tests, it told rightly whether a magnet has a net moment or is an antiferromagnet in 40 of 65, gave a net moment to 25 of the 51 antiferromagnets, and gave moments to all 6 that have no magnetic order. Its competing phases and elements may have used any of our builds. Put on one zero, their energies agreed within 0.13 meV per atom in nine of ten, but about one magnetic run in fifty ended in another state."}, "notes": ["The moments are spins alone, and a site's is that within a sphere whose radius is about 0.4 of its atom's shortest bond.", "The values with spin–orbit coupling rest on a further run, with no atom moved and the spins started along c. All the others leave it out.", "r²SCAN puts Eu's filled 4f levels too high, which narrows the gap of a compound of divalent Eu or closes it, and its volume can be 5% too small. It also binds trivalent Eu too weakly, by about 0.6 eV for each Eu atom beyond its usual error, in our test against measurement.", "Beside the open 4f shell of trivalent Ce, Eu or Yb, the gap in r²SCAN usually opens at the 4f levels, and was 4 to 8 times too narrow in our tests on five oxides."], "caution": "Some of these results are doubtful; see the notes after them.", "structure": {"cell": {"a": 8.423}, "sites": [["K", "4a", 0, 0, 0], ["Ba", "4b", 0.5, 0.5, 0.5], ["Eu", "4c", 0.25, 0.25, 0.25], ["W", "4d", 0.75, 0.75, 0.75], ["O", "24g", 0.5215, 0.25, 0.25]], "relaxed_in": "r²SCAN", "starting_structure": "a calculated one from the Materials Project"}, "values": {"magnetic_order": "ferromagnetic", "kind_of_order_is_decided_in_this_method": false, "net_moment_μB_per_formula_unit": 6.0, "magnetisation_T": 0.47, "site_moments_μB": {"Eu": 5.91}, "with_spin_orbit": {"sizes_of_spin_moments_μB": {"Eu": 5.88}, "net_spin_moment_μB_per_formula_unit": 5.98}, "without_it_on_the_same_k_points": {"sizes_of_spin_moments_μB": {"Eu": 5.91}, "net_spin_moment_μB_per_formula_unit": 6.0}, "list_of_orders_from_another_structure_or_filling": [{"order": "parallel spins", "energy_meV_per_magnetic_atom": 0}, {"order": "spins opposed in 2/3 of the Eu–Eu pairs at 5.94 Å", "energy_meV_per_magnetic_atom": 0.7}, {"order": "spins opposed in 1/3 of the Eu–Eu pairs at 5.94 Å", "energy_meV_per_magnetic_atom": 1.4}, {"order": "spins opposed in all of the Eu–Eu pairs at 5.94 Å", "energy_meV_per_magnetic_atom": 2.1}]}, "ground_state": {"method": "r²SCAN", "program": "dft", "energy_above_hull_meV_per_atom": 10}, "notes_on_the_results": {"notes": ["By their coarse meshes of k-points, the list's energies can be several meV off.", "The runs in the list of orders had another structure, spin state or filling of the orbitals than the ground state, so their energies don't measure the coupling of its spins.", "Its Eu has a moment of about 6 μB, which marks it as trivalent, or nearly so. The real trivalent ion has no moment in its ground state, since its orbital moment, which is left out here, cancels its spin. r²SCAN also puts its one empty majority-spin 4f level at or just above the Fermi level, which closes any real gap or makes it far too narrow.", "The magnetic order is undecided, since the lowest states are too close to rank with confidence. One of them has opposed spins and no net moment, and the values are for another.", "This is the lowest state found from 11 collinear starts. The list's distances and energies, per Eu, are from rougher runs with fewer k-points, on one structure close to the final one. With the two compared states relaxed and with the full k-points, the best other state lies 0.7 meV per Eu higher. In the rougher runs, an opposed order at +2.1 meV per Eu has a gap in r²SCAN that is 0.28 eV wider than parallel spins'.", "Parallel spins gain 272 meV per Eu on leaving the crystal's symmetry, under which the electrons share a degenerate level's orbitals equally. That comes from filling some of those orbitals rather than others, together with the distortion, and mostly from the filling if the atoms hardly move.", "Spin–orbit coupling, which the search of orders leaves out, splits an f shell's levels by itself, so the real crystal may gain nothing by distorting.", "A distortion to a lower symmetry strains the crystal by up to 0.5% and shifts atoms by up to 0.01 Å, which is averaged out in the structure that is given."]}}